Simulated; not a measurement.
{"material": "HfO2 with Ce on 6.25% of the cation sites, as a (001) film at +3% biaxial strain", "series": ["Fluorite oxides with 2 Ce on cation sites, in a cell of 32 formula units, as a (001) film at +3% strain: the host changes", "HfO2 with 2 X on cation sites, in a cell of 32 formula units, as a (001) film at +3% strain: the element X changes", "HfO2 with 2 Ce on cation sites, in a cell of 32 formula units, as a (001) film: the strain changes"], "method": "Plane-wave PAW DFT in our DFT code, with static nuclei, in a neutral periodic cell of 32 formula units, Hf30Ce2O64. Structures were searched with the learned potential PET-MAD, which also proposed the steps, and relaxed on r²SCAN+rVV10's forces at the k-point (¼, ¼, ¼). Values in r²SCAN, PBEsol and LDA are each relaxed again in that functional, on its own lattice, and HSE06's are single points on the r²SCAN+rVV10 structures. Energies, gaps and charges are taken on four k-points that include Γ, after a search for lower electronic states, which also tries spin in the main method, and in the others if the gap is narrow. A gap is between the last filled and the first empty level there, a defect's included. The smooth cutoff is centred at 570 eV, or 510 eV in HSE06. The film is a bulk cell with no surfaces, whose plane is held at this strain from the same composition's stress-free polar phase (positive is tensile). It can stretch and shear out of that plane. The polar phase's long axis is a, its polar and spacer layers alternate along b, and its polar axis is c. Space groups are those of the pure oxides. Each phase was tested for a plateau by relaxing its atoms further, towards 0.001 eV/Å, and then its cell if they moved, and any fall of over 0.5 meV per formula unit was kept. The cations are in one fixed quasi-random arrangement. Coordinations are Hoppe's effective ones, with their weighted bond lengths. The search for the tetragonal phase leans against forms in which Hf and Zr lose their eighth bond, and of two searches for a sevenfold phase, one that keeps it whole is preferred to one that half collapses. Each rival phase is clamped to the same plane, in the lowest of the orientations that fit it best. The polar phase has the film's named orientation, and is listed again in its own lowest one, which is the fair match for its rivals. Lattices are in the first one's axes. The orientations that are tried follow the pure phase's shape and symmetry, so with dopants or vacancies an untried one can lie lower. The other methods keep the main one's orientations, which needn't be their lowest, as the functionals differ in how far they favour a denser one. A phase that wasn't found may last in an orientation that fits less well. Two cells' levels are lined up by the mean electrostatic potential at their O atoms. There is no vibrational, surface or interface energy.", "known_errors": ["The checks against measurements give mean differences, for r²SCAN+rVV10 unless another method is named. Our marks were set beforehand. A value's is in brackets, and changes between compositions or stresses have to be within 50% of their size, with 80% going the right way.", "The polar phase's lattice constants, against measured ones of HfO2 with Ce, Y or Zr and of ZrO2: 0.6% off on 16 values (mark 1%). This met our marks.", "The HSE06 gap, against a film of Hf0.5Zr0.5O2: 6% too high on 1 value (mark 10%). This met our marks.", "The tetragonal phase's energy over the monoclinic's at 0 K, against the heats of that change in hot HfO2 and ZrO2: 28% too high on 2 values (mark 30%); the change is 98% off. This missed our marks.", "Whether the dopants with which one lab found a high remanent polarisation (Y, La, Sr, Ba, Nd, Sm and Er) favour polar over monoclinic HfO2, at 6.25%, more than those with a low one (Al, Ga, In, Mg, Co and Ni): 42 of 42 pairs go the right way. This met our marks. The order within either group wasn't tested.", "Which way HfO2's phases move with more Y, Sr, Ba, Mg or Ce, against experiment: 5 of 6 go the right way. This met our marks. The wrong one is Mg's.", "Other dopants weren't checked, nor the effects of vacancies or strain.", "VASP's r²SCAN+rVV10 differs by 6% on 23 energies (of 36 meV per formula unit on average).", "In undoped crystals, on 33 energies (of 47 meV per formula unit on average), the differences from the RPA are 6% for r²SCAN+rVV10, 33% for r²SCAN, 13% for PBEsol, 35% for LDA and 50% for HSE06.", "A doped cell's stress-free phases are searched twice, the second time harder. So a lower form may remain.", "Another quasi-random arrangement of the dopants changed 84 energies between phases by 24% on average, and 28 meV per formula unit at most."], "energy_over_the_polar_phase_meV_per_formula_unit": {"monoclinic (P2₁/c)": {"r²SCAN+rVV10": -95.1, "r²SCAN": -109.4, "PBEsol": -110.6, "LDA": -102.9, "HSE06": -114.1, "methods_agree_on_the_sign": "yes"}, "antipolar orthorhombic (Pbca)": {"r²SCAN+rVV10": -23.4, "r²SCAN": -12.9, "PBEsol": -20.4, "LDA": -27.3, "HSE06": -8.3, "methods_agree_on_the_sign": "yes"}, "best-oriented polar": {"r²SCAN+rVV10": -23.0, "r²SCAN": -23.5, "PBEsol": -20.8, "LDA": -20.4, "HSE06": -20.7, "methods_agree_on_the_sign": "yes"}}, "lowest_of_these": {"r²SCAN+rVV10": "monoclinic", "r²SCAN": "monoclinic", "PBEsol": "monoclinic", "LDA": "monoclinic", "HSE06": "monoclinic"}, "changes": {"from": "HfO2 with Ce on 6.25% of the cation sites, as a (001) film at 0% biaxial strain", "the monoclinic (P2₁/c) phase's energy over that of the polar phase in the film's named orientation, in meV per formula unit": {"r²SCAN+rVV10": -72.8, "r²SCAN": -72.3, "PBEsol": -71.7, "LDA": -75.3, "HSE06": -70.2, "methods_agree_on_the_sign": "yes"}, "the antipolar orthorhombic (Pbca) phase's energy over that of the polar phase in the film's named orientation, in meV per formula unit": {"r²SCAN+rVV10": -10.0, "r²SCAN": -3.7, "PBEsol": -9.7, "LDA": -14.5, "HSE06": -1.8, "methods_agree_on_the_sign": "too close to tell"}, "the best-oriented polar phase's energy over that of the polar phase in the film's named orientation, in meV per formula unit": {"r²SCAN+rVV10": -23.0, "r²SCAN": -23.5, "PBEsol": -20.8, "LDA": -20.4, "HSE06": -20.7, "methods_agree_on_the_sign": "yes"}, "the polar phase's gap, in eV": {"r²SCAN+rVV10": -0.15, "r²SCAN": -0.13, "PBEsol": -0.13, "LDA": -0.15, "HSE06": -0.2, "methods_agree_on_the_sign": "yes"}, "the polar phase's last filled and first empty levels, in eV": {"HSE06": [-0.06, -0.26]}}, "phases": {"polar orthorhombic (Pca2₁)": {"search": "PET-MAD relaxed 17 starts, of which 17 kept this phase, and r²SCAN+rVV10 refined 1.", "r²SCAN+rVV10": {"a_b_c_A": [5.409, 5.197, 4.991], "angles_deg": [89.7, 90.0, 90.0], "volume_per_cation_site_A3": 35.08, "by_element": {"Ce": {"coordination": 6.6, "bond_A": 2.287, "bader_charge_e": 2.42}, "Hf": {"coordination": 6.5, "bond_A": 2.145, "bader_charge_e": 2.73}, "O": {"coordination": 3.3, "bond_A": 2.152, "bader_charge_e": -1.36}}, "mean_anion_shifts_from_fluorite_A": {"tetragonal_along_a": 0.392, "polar_along_c": 0.24, "antipolar_along_c": 0.263}, "mean_stress_in_the_plane_GPa": 11.5, "rms_shift_from_the_pure_phase_A": 0.1}, "r²SCAN": {"a_b_c_A": [5.426, 5.21, 5.016], "angles_deg": [89.6, 89.9, 90.0]}, "PBEsol": {"a_b_c_A": [5.405, 5.197, 4.985], "angles_deg": [89.7, 90.0, 90.0]}, "LDA": {"a_b_c_A": [5.356, 5.156, 4.932], "angles_deg": [89.7, 90.0, 90.0]}, "gap_eV": {"r²SCAN+rVV10": 2.23, "r²SCAN": 2.21, "PBEsol": 1.96, "LDA": 2.01, "HSE06": 3.81}}, "monoclinic (P2₁/c)": {"search": "PET-MAD relaxed 18 starts, of which 18 kept this phase, and r²SCAN+rVV10 refined 2.", "r²SCAN+rVV10": {"a_b_c_A": [5.409, 5.197, 5.101], "angles_deg": [90.0, 99.4, 90.0], "volume_per_cation_site_A3": 35.37, "by_element": {"Ce": {"coordination": 6.6, "bond_A": 2.253, "bader_charge_e": 2.41}, "Hf": {"coordination": 6.6, "bond_A": 2.133, "bader_charge_e": 2.72}, "O": {"coordination": 3.4, "bond_A": 2.141, "bader_charge_e": -1.35}}, "mean_stress_in_the_plane_GPa": 3.9}, "r²SCAN": {"a_b_c_A": [5.426, 5.21, 5.116], "angles_deg": [90.0, 99.4, 90.0]}, "PBEsol": {"a_b_c_A": [5.405, 5.197, 5.102], "angles_deg": [90.0, 99.7, 90.0]}, "LDA": {"a_b_c_A": [5.356, 5.156, 5.058], "angles_deg": [90.0, 99.8, 90.0]}, "gap_eV": {"r²SCAN+rVV10": 2.43, "r²SCAN": 2.4, "PBEsol": 2.16, "LDA": 2.21, "HSE06": 4.05}, "last_filled_and_first_empty_levels'_shifts_from_the_polar_phase_eV": {"HSE06": [0.04, 0.28]}}, "antipolar orthorhombic (Pbca)": {"search": "PET-MAD relaxed 17 starts, of which 17 kept this phase, and r²SCAN+rVV10 refined 1.", "r²SCAN+rVV10": {"a_b_c_A": [5.409, 5.197, 4.902], "volume_per_cation_site_A3": 34.45, "by_element": {"Ce": {"coordination": 6.7, "bond_A": 2.283, "bader_charge_e": 2.41}, "Hf": {"coordination": 6.8, "bond_A": 2.158, "bader_charge_e": 2.73}, "O": {"coordination": 3.4, "bond_A": 2.161, "bader_charge_e": -1.36}}, "mean_stress_in_the_plane_GPa": 11.5}, "r²SCAN": {"a_b_c_A": [5.426, 5.21, 4.918]}, "PBEsol": {"a_b_c_A": [5.405, 5.197, 4.9]}, "LDA": {"a_b_c_A": [5.356, 5.156, 4.855]}, "gap_eV": {"r²SCAN+rVV10": 2.36, "r²SCAN": 2.31, "PBEsol": 2.08, "LDA": 2.12, "HSE06": 3.93}, "last_filled_and_first_empty_levels'_shifts_from_the_polar_phase_eV": {"HSE06": [-0.05, 0.08]}}, "tetragonal (P4₂/nmc)": {"search": "PET-MAD relaxed 1 start, of which 0 kept this phase, and r²SCAN+rVV10 refined 1.", "not_found": "In r²SCAN+rVV10 it distorted past our own limits for counting it as that phase. It ended 0.35 Å rms from the pure tetragonal phase, with 0 atoms over 0.7 Å from its sites, and 43% of the way to the polar phase. That end lies at +6.9 meV per formula unit from the polar phase."}, "non-polar orthorhombic (Pbcn)": {"search": "PET-MAD relaxed 2 starts, of which 0 kept this phase, and r²SCAN+rVV10 refined 1.", "not_found": "In r²SCAN+rVV10 it relaxed to a structure nearer to the polar phase. It ended 0.10 Å rms from the pure polar phase, with 0 atoms over 0.7 Å from its sites, and 15% of the way to the Pbcn phase. That end lies at -23.0 meV per formula unit from the polar phase."}, "best-oriented polar": {"search": "PET-MAD relaxed 18 starts, of which 18 kept this phase, and r²SCAN+rVV10 refined 1.", "r²SCAN+rVV10": {"a_b_c_A": [5.409, 5.197, 4.957], "angles_deg": [89.6, 90.0, 90.0], "volume_per_cation_site_A3": 34.84, "by_element": {"Ce": {"coordination": 6.6, "bond_A": 2.279, "bader_charge_e": 2.42}, "Hf": {"coordination": 6.5, "bond_A": 2.141, "bader_charge_e": 2.73}, "O": {"coordination": 3.3, "bond_A": 2.147, "bader_charge_e": -1.36}}, "mean_stress_in_the_plane_GPa": 8.9}, "r²SCAN": {"a_b_c_A": [5.426, 5.21, 4.98], "angles_deg": [89.6, 90.0, 90.0]}, "PBEsol": {"a_b_c_A": [5.405, 5.197, 4.953], "angles_deg": [89.6, 90.0, 90.0]}, "LDA": {"a_b_c_A": [5.356, 5.156, 4.904], "angles_deg": [89.6, 90.0, 90.0]}, "gap_eV": {"r²SCAN+rVV10": 2.28, "r²SCAN": 2.27, "PBEsol": 2.0, "LDA": 2.03, "HSE06": 3.89}, "last_filled_and_first_empty_levels'_shifts_from_the_polar_phase_eV": {"HSE06": [-0.01, 0.07]}}}, "r²SCAN+rVV10_structure_of_the_polar_phase": {"cell_A": [[10.818, 0.0, 0.0], [0.0, 10.395, 0.0], [0.0, 0.054, 9.981]], "fractional_positions": {"Ce": "0.0099 0.0008 0.0033; 0.2401 0.5015 0.2514", "Hf": "0.0157 0.0071 0.5002; 0.9802 0.2455 0.2540; 0.9819 0.2454 0.7516; 0.0126 0.5081 0.9973; 0.0147 0.5064 0.5030; 0.9839 0.7397 0.2506; 0.9855 0.7398 0.7449; 0.2370 0.0077 0.2526; 0.2354 0.0073 0.7475; 0.2644 0.2388 0.9935; 0.2671 0.2415 0.5029; 0.2338 0.5070 0.7524; 0.2691 0.7437 0.0019; 0.2684 0.7476 0.5035; 0.5164 0.0062 0.9985; 0.5177 0.0087 0.5004; 0.4841 0.2404 0.2466; 0.4846 0.2443 0.7507; 0.5164 0.5063 0.9987; 0.5158 0.5096 0.4990; 0.4870 0.7472 0.2509; 0.4852 0.7435 0.7505; 0.7341 0.0090 0.2488; 0.7336 0.0063 0.7490; 0.7629 0.2464 0.0008; 0.7648 0.2444 0.5005; 0.7330 0.5083 0.2508; 0.7327 0.5067 0.7477; 0.7654 0.7394 0.9975; 0.7664 0.7453 0.4992", "O": "0.1447 0.1395 0.1244; 0.1063 0.1389 0.3717; 0.1429 0.1368 0.6199; 0.1158 0.1475 0.8677; 0.0612 0.4035 0.1723; 0.1732 0.4003 0.4373; 0.0654 0.4089 0.6810; 0.1826 0.4084 0.9302; 0.1334 0.6483 0.1182; 0.1060 0.6409 0.3769; 0.1432 0.6396 0.6226; 0.1068 0.6352 0.8686; 0.0754 0.9034 0.1901; 0.1855 0.9102 0.4327; 0.0683 0.9062 0.6779; 0.1876 0.9019 0.9204; 0.3922 0.1038 0.1223; 0.3600 0.1143 0.3730; 0.3935 0.1127 0.6221; 0.3604 0.1080 0.8710; 0.3215 0.3302 0.1684; 0.4252 0.3527 0.4172; 0.3171 0.3429 0.6769; 0.4311 0.3440 0.9234; 0.3982 0.6176 0.1204; 0.3666 0.6208 0.3788; 0.3927 0.6111 0.6258; 0.3581 0.6110 0.8740; 0.3203 0.8441 0.1765; 0.4331 0.8502 0.4244; 0.3215 0.8452 0.6757; 0.4350 0.8430 0.9253; 0.6379 0.1415 0.1228; 0.6084 0.1410 0.3733; 0.6429 0.1394 0.6229; 0.6067 0.1387 0.8724; 0.5659 0.4072 0.1740; 0.6791 0.4071 0.4259; 0.5671 0.4059 0.6732; 0.6787 0.4063 0.9230; 0.6430 0.6396 0.1231; 0.6103 0.6416 0.3730; 0.6416 0.6404 0.6225; 0.6092 0.6395 0.8727; 0.5725 0.9069 0.1742; 0.6825 0.9070 0.4234; 0.5694 0.9065 0.6748; 0.6844 0.9060 0.9243; 0.8819 0.1191 0.1291; 0.8566 0.1115 0.3759; 0.8935 0.1123 0.6236; 0.8521 0.1173 0.8702; 0.8142 0.3474 0.1758; 0.9281 0.3462 0.4257; 0.8174 0.3456 0.6740; 0.9299 0.3430 0.9264; 0.8888 0.6107 0.1222; 0.8575 0.6128 0.3718; 0.8902 0.6110 0.6214; 0.8570 0.6035 0.8718; 0.8252 0.8514 0.1671; 0.9320 0.8442 0.4258; 0.8188 0.8448 0.6735; 0.9297 0.8281 0.9194"}}, "run_times": ["one phase's search with PET-MAD, and its r²SCAN+rVV10 relaxations in our DFT code, 10 runs (96 atoms): 197 to 519 s each on 4 vCPUs (AMD EPYC).", "tighter r²SCAN+rVV10 relaxations of the phases in our DFT code, 5 runs (96 atoms): 58 to 286 s each on 8 vCPUs (AMD EPYC, Intel Xeon).", "one phase's r²SCAN+rVV10 relaxations in our DFT code as a clamped film, with starts and steps from PET-MAD, 6 runs (96 atoms): 184 to 601 s each on 8 vCPUs (AMD EPYC, Intel Xeon).", "r²SCAN+rVV10 single points in our DFT code, with a search for lower electronic states and Bader charges (96 atoms): 2,156 s on 8 vCPUs (Intel Xeon).", "the phases, bands and saddle relaxed again in r²SCAN, in our DFT code, with steps from PET-MAD (96 atoms): 4,459 s on 8 vCPUs (Intel Xeon).", "tighter r²SCAN relaxations of the phases in our DFT code (96 atoms): 270 s on 8 vCPUs (AMD EPYC).", "r²SCAN single points in our DFT code, with a search for lower electronic states (96 atoms): 913 s on 8 vCPUs (AMD EPYC).", "the phases, bands and saddle relaxed again in PBEsol, in our DFT code, with steps from PET-MAD (96 atoms): 3,673 s on 8 vCPUs (Intel Xeon).", "tighter PBEsol relaxations of the phases in our DFT code (96 atoms): 313 s on 8 vCPUs (Intel Xeon).", "PBEsol single points in our DFT code, with a search for lower electronic states (96 atoms): 713 s on 8 vCPUs (Intel Xeon).", "the phases, bands and saddle relaxed again in LDA, in our DFT code, with steps from PET-MAD (96 atoms): 3,552 s on 8 vCPUs (Intel Xeon).", "tighter LDA relaxations of the phases in our DFT code (96 atoms): 249 s on 8 vCPUs (Intel Xeon).", "LDA single points in our DFT code, with a search for lower electronic states (96 atoms): 543 s on 8 vCPUs (AMD EPYC 9755).", "HSE06 single points in our DFT code, with a search for lower electronic states, 2 runs (96 atoms): 87 to 106 s each on one H100."]}